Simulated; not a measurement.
{"formula": "K2Co(H2P2O7)2·2H2O", "space_group": "P-1", "property": "effective masses", "method": {"name": "r²SCAN+U without spin–orbit coupling or phonons, as the bare bands' conductivity masses, averaged over each edge's carriers at 300 K", "program": "The DFT code and BoltzTraP2 26.3.1"}, "notes": ["A carrier's mass is the harmonic mean over directions.", "The distance to the next band is the least at one k-point, among the states within 0.1 eV of the edge.", "A density-of-states mass is that of one band with both spins which would hold as many carriers.", "The moments are held in their order, which a real crystal may have lost at 300 K. Another order, even of nearly the same energy, can halve or double a heavy mass.", "Values are capped at 50 mₑ. A heavier mass is only rough, and the interpolation's noise can make it far too light.", "These masses can depend strongly on the U, and with the same U two codes differed by a quarter in one of our tests. Real carriers in such a crystal may hop as small polarons, which are left out.", "Coordinates of k are in the reciprocal axes of the conventional cell.", "The remaining notes are on the crystal's structure and ground state.", "In our tests on oxides, the gap in r²SCAN with a U missed measured ones by 0.5 eV on average, and was about as often too wide as too narrow.", "r²SCAN+U can choose the wrong magnetic order, or give one to a crystal that really has none."], "caution": "Some of these results are doubtful; see the notes after them.", "values": {"electron_mass_mₑ": "over 50", "electron_masses_by_direction_mₑ": {"at 2° from b": "over 50", "at 12° from c": "over 50", "at 2° from the normal to the bc plane": "over 50"}, "electron_density_of_states_mass_mₑ": 18, "effective_density_of_conduction_states_at_300_K_per_cm3": 1.9e+21, "conduction_bottom_at": "zone-boundary point k = (0, 0.5, 0.5)", "distance_to_the_next_conduction_band_of_its_spin_eV": 0.94, "distance_to_the_conduction_bottom_of_the_other_spin_eV": 0.91, "hole_mass_mₑ": "over 50", "hole_masses_by_direction_mₑ": {"at 14° from b": 46, "at 19° from the normal to the ab plane": "over 50", "at 4° from the normal to the bc plane": "over 50"}, "hole_density_of_states_mass_mₑ": 13, "effective_density_of_valence_states_at_300_K_per_cm3": 1.1e+21, "valence_top_at": "zone-boundary point k = (0, 0.5, 0.5)", "distance_to_the_next_valence_band_of_its_spin_eV": 0.04, "distance_to_the_valence_top_of_the_other_spin_eV": 0.55}, "structure": {"cell": {"a": 6.84, "b": 7.387, "c": 7.556, "alpha": 80.02, "beta": 72.37, "gamma": 82.78}, "sites": [["K", "2i", 0.3881, 0.7586, 0.2001], ["Co", "1a", 0, 0, 0], ["H", "2i", 0.1272, 0.1761, 0.6424], ["H", "2i", 0.1124, 0.3143, 0.7838], ["H", "2i", 0.2501, 0.4513, 0.0308], ["H", "2i", 0.4477, 0.2267, 0.4277], ["P", "2i", 0.1786, 0.2226, 0.2558], ["P", "2i", 0.2499, 0.6863, 0.74], ["O", "2i", 0.0496, 0.2086, 0.7668], ["O", "2i", 0.063, 0.7345, 0.6469], ["O", "2i", 0.2075, 0.1024, 0.1071], ["O", "2i", 0.2424, 0.8215, 0.8694], ["O", "2i", 0.2411, 0.487, 0.8308], ["O", "2i", 0.2655, 0.1447, 0.4157], ["O", "2i", 0.2669, 0.4141, 0.1631], ["O", "2i", 0.4345, 0.7092, 0.5585]], "relaxed_in": "r²SCAN+U (U = 2.3 eV on Co)", "starting_structure": "a measured one from the Crystallography Open Database"}, "ground_state": {"method": "r²SCAN+U", "program": "dft", "energy_above_hull_meV_per_atom": 0, "magnetic_order": "ferromagnetic", "kind_of_order_is_decided_in_this_method": false}, "notes_on_the_results": {"notes": ["Electrons, whose edge lies at the zone-boundary point k = (0, 0.5, 0.5): 140 mₑ at 2° from b, 1300 at 12° from c and 2300 at 2° from the normal to the bc plane, with a harmonic mean of 370. Their density-of-states mass, that of one band with both spins which would hold as many carriers as all their valleys do, is 18.2 mₑ. At the edge's own wavevector, the next band of its spin lies 0.99 eV higher. Among the states within 0.1 eV of the edge, that vertical distance falls to about 0.94 eV. The other spin's edge lies about 0.91 eV higher.", "Holes, whose edge lies at the zone-boundary point k = (0, 0.5, 0.5): 46.0 mₑ at 14° from b, 92 at 19° from the normal to the ab plane and 790 at 4° from the normal to the bc plane, with a harmonic mean of 88. Their density-of-states mass, that of one band with both spins which would hold as many carriers as all their valleys do, is 12.7 mₑ. At the edge's own wavevector, the next band of its spin lies 0.08 eV lower. Among the states within 0.1 eV of the edge, that vertical distance falls to about 0.04 eV. The other spin's edge lies about 0.55 eV lower.", "The remaining notes are on the crystal's structure and ground state.", "The magnetic order is undecided, since the lowest states are too close to rank with confidence."], "on_the_method": {"known_error": "We have no test on magnets or on bands as narrow as its electrons' and holes', whose masses depend strongly on the functional and the U, and whose real carriers often hop as small polarons."}}, "run_times": {"this_property": ["r²SCAN+U single point with band energies, 5 runs (31 atoms, 144 k-points, spin-polarised): from 35 s (bands at 1 k-point) to 81 s (bands at 320 k-points) on 16 vCPUs (AMD EPYC), summing to 4.8 min.", "BoltzTraP2, band interpolation and Boltzmann transport (31 atoms, 3 bands, 85 irreducible k-points): 4 s on 4 vCPUs (AMD EPYC).", "Together these used 77 vCPU-minutes."]}}